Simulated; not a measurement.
{"formula": "NaLiGa2Cl8", "space_group": "I-4m2", "property": "refractive index and optical absorption", "method": {"name": "r²SCAN+rVV10 by independent particles, moved to HSE06's gap, without excitons, local fields, phonons or spin–orbit coupling", "program": "dft", "known_error": "In our tests on 54 crystals with direct gaps over 1.2 eV, it missed the refractive index measured below the gap by 3% on average, while Abbe numbers were about a quarter too high, and absorption near the edge was often only half the measured."}, "notes": ["The onsets rest on HSE06's gap, which is too narrow in such halides, and leave out excitons, which lower a real edge and so take back part of that error. In our tests on five, that gap lay from 1.5 eV under the measured edge of absorption to 0.3 above it.", "The remaining notes are on the crystal's structure and ground state.", "The gap of a halide in r²SCAN+rVV10 is typically 25 to 35% too narrow, by our tests."], "caution": "The crystal's structure or ground state is in some doubt; see the notes after the results.", "values": {"refractive_index_at_long_wavelengths": 1.68, "electronic_permittivity": 2.82, "refractive_index_at_589_nm": 1.7, "refractive_index_at_589_nm_by_polarisation": {"across c": 1.68, "along c": 1.74}, "birefringence_at_long_wavelengths": 0.053, "birefringence_at_589_nm": 0.057, "abbe_number": 43, "onset_of_direct_absorption_at_1_per_μm_eV": 5.77, "onset_above_band_gap_eV": 0.09, "onset_of_direct_absorption_at_10_per_μm_eV": 6.33, "direct_absorption_at_589_nm_per_μm": 0, "efficiency_of_an_ideal_solar_cell_0.5_μm_thick_by_direct_absorption_percent": 0.0}, "structure": {"cell": {"a": 8.838, "c": 7.773}, "sites": [["Na", "2a", 0, 0, 0], ["Li", "2c", 0, 0.5, 0.25], ["Ga", "2b", 0, 0, 0.5], ["Ga", "2d", 0, 0.5, 0.75], ["Cl", "8i", 0.1947, 0, 0.6729], ["Cl", "8i", 0.3093, 0, 0.0732]], "relaxed_in": "r²SCAN+rVV10", "starting_structure": "a calculated one from the Alexandria database"}, "ground_state": {"method": "r²SCAN+rVV10", "program": "dft", "energy_above_hull_meV_per_atom": 60, "magnetic_order": "none"}, "notes_on_the_results": {"notes": ["Every transition is moved up by 0.89 eV, which makes the least direct gap 5.71 eV, as in HSE06. The band gap in HSE06 is 5.68 eV, and without phonons nothing is absorbed between the two.", "The transition across r²SCAN+rVV10's least direct gap, at Γ, is forbidden or nearly so: its Kane energy 2|p|²/m is under 0.01 eV. The first transition at that point whose mean Kane energy is 1 eV or more lies 0.07 eV higher.", "Some polarisation reaches 1 per μm at 5.75 eV, and at 5.93 eV all of them do, a spread of 0.19 eV. By axis, it is first reached at 5.93 eV across c and 5.75 eV along c.", "Up to 13 eV, the mean ε₂, smoothed by 0.1 eV, has peaks of 1.6 at 7.0 eV, 4.9 at 9.6 eV and 4.4 at 11.9 eV.", "The remaining notes are on the crystal's structure and ground state.", "The crystal's relaxation moved far from the starting structure.", "The crystal's strongest bonds, judged by their lengths, formed chains before its relaxation, and now form a three-dimensional network."]}, "run_times": {"this_property": ["HSE06 single point with band energies (12 atoms, 3×3×3 k-mesh, bands at 4 k-points): 26 s on 16 vCPUs (Intel Xeon).", "r²SCAN+rVV10 single point with independent-particle optics (12 atoms, 4×4×4 k-mesh, 103 bands, k·p interpolation between the k-points): 55 s on 4 vCPUs (Intel Xeon).", "r²SCAN+rVV10 single point with independent-particle optics (12 atoms, 4×4×4 k-mesh, 1 k-point for the optics, 32 empty bands): 36 s on 4 vCPUs (Intel Xeon).", "Together these used 13 vCPU-minutes."]}}